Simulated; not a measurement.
{"formula": "SnF4", "space_group": "I4/mmm", "property": "point defect", "of": {"defect": "Cl on F's site", "site": ["F", "4e", 0, 0, 0.2462]}, "method": {"name": "r²SCAN+rVV10 supercell at one k-point, searched from several starting structures in PBEsol, corrected for its size, and set against HSE06's band edges", "program": "VASP 6.6.1, with our DFT code for the band edges and the permittivity, and pydefect 0.10.1 for the correction", "known_error": "This sort of defect wasn't checked systematically, but donors' levels deeper than 0.1 eV were 0.4 eV from measured ones on average, and anion vacancies' 0.6 eV; formation energies were 0.5 eV off for Schottky and Frenkel pairs, nearly all in halides, and a like calculation of neutral oxygen vacancies was 0.8 eV off."}, "notes": ["Charges from +4 to −2 were calculated, in a supercell of 80 atoms whose images lie 11.2 Å apart. There, at one mean-value k-point, away from Γ, VASP relaxed 23 defect structures with PBEsol, and then, with r²SCAN+rVV10, the best at each charge that the defect held. A relaxation stops, often at its first step in the second functional, once it is predicted to gain under 4 meV more in the first or 8 meV in the second, and that gain is counted. One that runs out of steps may have up to 50 meV left. The size correction (after Kumagai and Oba) uses a static permittivity of 4.0 to 10.5 by axis. Of two sites it is on the one that is lowest at a charge of 0, by 0.87 eV in PBEsol. Its other charges were started only there, and on another site its levels may differ.", "An electron that might trap itself beside it wasn't sought. Only the nearest neighbours are listed, so longer bonds may be left out.", "The remaining notes are on the crystal's structure and ground state.", "The gap of a halide in r²SCAN+rVV10 is typically 25 to 35% too narrow, by our tests."], "caution": "Some of these results are doubtful; see the notes after them.", "values": {"stable_charges": null, "transition_levels": null, "formation_energy_with_fermi_level_at_valence_band_top_eV": null, "formation_energy_with_fermi_level_in_mid_gap_eV": null}, "structure": {"cell": {"a": 4.062, "c": 7.67}, "sites": [["Sn", "2a", 0, 0, 0], ["F", "4c", 0, 0.5, 0], ["F", "4e", 0, 0, 0.2462]], "relaxed_in": "r²SCAN+rVV10", "starting_structure": "a measured one from the Crystallography Open Database"}, "ground_state": {"method": "r²SCAN+rVV10", "program": "our DFT code", "energy_above_hull_meV_per_atom": 0, "magnetic_order": "none"}, "notes_on_the_results": {"notes": ["The band edges are HSE06's, by our DFT code, 5.7 eV apart. Aligned by the mean electrostatic potential, HSE06's valence-band top lies 1.13 eV below r²SCAN+rVV10's, and its conduction-band bottom 0.36 eV above r²SCAN+rVV10's, whose gap is 4.18 eV with the supercell's settings. These values leave out spin–orbit coupling, which hardly changes the ground state's gap. Unless it is said below, a deep level stays put while those edges move, so its depth changes by that edge's shift.", "The defect's levels aren't settled, since at a charge of +2 a run didn't finish or didn't settle, and at a charge of +4 the whole cell rearranged. Started from the same rearrangement, the perfect supercell gains nothing that matters in PBEsol, so the rearrangement is the defect's own, and reaches too far for this cell.", "The study goes on without counting those runs of the defect, so none of the numbers below is settled. As the Fermi level rises through the gap, the defect's charge goes from +3 to +2, then +1, then 0. (+3/+2) lies 0.40 eV above the valence-band top and 5.27 eV below the conduction-band bottom. (+2/+1) lies 1.36 eV above the valence-band top and 4.31 eV below the conduction-band bottom. (+1/0) lies 2.15 eV above the valence-band top and 3.52 eV below the conduction-band bottom.", "At a charge of 0, it has 1 Sn at 2.26 Å, where F had 1 Sn at 1.89 Å. At a charge of +1, with one unpaired electron and 68% of the atoms' spin on one Cl, it has 1 Sn at 2.39 Å and 12 F at 2.50 to 2.91 Å, where F had 1 Sn at 1.89 Å and 10 F at 2.77 to 2.87 Å. At a charge of +2, it has 2 F at 1.91 Å, where F had 1 Sn at 1.89 Å (of which 1 Sn is now 2.60 Å away), and 2 F atoms have moved 1.0 Å towards the defect's site. At a charge of +3, with one unpaired electron and 53% of the atoms' spin on one Cl, it has 2 F at 1.80 to 1.89 Å, where F had 1 Sn at 1.89 Å (of which 1 Sn is now 3.00 Å away), and lies 0.3 Å off the site, and 2 F atoms have moved 1.0 to 1.1 Å towards the defect's site.", "Formation energy, not settled: 0.88 eV with the Fermi level in mid-gap (−3.03 eV at the valence-band top and 0.88 eV at the conduction-band bottom), under the conditions of growth that favour the defect most, with chemical potentials, counted from the elements at 0 K, of −1.20 eV for Cl and −2.79 eV for F, in equilibrium with Cl₂ gas at 1000 K and 1 bar and solid SnF₃ (structure by analogy). Where the energy is below zero, the defect would form until it had moved the Fermi level.", "At a charge of +1 the defect can capture an electron from the conduction-band bottom, which frees 3.52 eV. Its luminescence isn't settled, since its levels aren't, so these numbers are only for information. The atoms then move, by 5.2 amu^½ Å in mass-weighted distance, and give 1.77 eV to phonons, so the emission peaks at 1.75 eV. Of that relaxation, 0.57 eV is the correction for the cell's size, mostly for the ions' polarisation beyond it. The motion and its forces are only those within the cell. By the forces that set off that motion, the phonons' mean energy is 41 meV, and so the Huang–Rhys factor is 43. That makes the band 0.64 eV wide at half its height in the cold, and 0.78 eV at 300 K. The two states' parabolas cross 0.43 eV up, which is the classical barrier to capture without light. Any error in HSE06's gap passes into these energies.", "At a charge of +4 and +2 at least one starting structure didn't settle, or rearranged the whole cell, and is left out.", "These further numbers aren't settled. Another state at a charge of +4 isn't counted, since the whole cell rearranged. If it is counted, then by r²SCAN+rVV10's own states, at +4, +3, +2, +1 and 0, (+4/+2) lies 0.44 eV above the valence-band top.", "The remaining notes are on the crystal's structure and ground state.", "Learned potentials relaxed some other structures of this formula and put them higher, and DFT didn't calculate them, so one may still be lower."]}, "run_times": {"this_property": ["Our DFT code, r²SCAN single point, 2 runs (5 atoms): 4 s (128 k-points) and 6 s (600 k-points) on 4 vCPUs (AMD EPYC).", "Our DFT code, r²SCAN single point with band energies, 3 runs (5 atoms): from 4 s (7×7×7 k-mesh, bands at 4 k-points) to 7 s (128 k-points, bands at 90 k-points) on 4 vCPUs (AMD EPYC), summing to 16 s.", "Our DFT code, HSE06 single point with band energies (5 atoms, 75 k-points, bands at 1 k-point): 8 s on 16 vCPUs (AMD EPYC).", "Our DFT code, r²SCAN DFPT Γ-point phonons, permittivity and Born charges with their ground state (5 atoms, 128 k-points, further k-points of its own for the field's response): 15 s on 4 vCPUs (AMD EPYC).", "pydefect, finite-size charge corrections, 23 runs: 2 to 4 s each on 4 vCPUs (AMD EPYC), summing to 65 s.", "Its runs, timed or not, include those on the perfect crystal, and any on an element, but not those behind its hull of competing phases."]}}